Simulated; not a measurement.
{"series": "Core levels after a step on several surfaces: Ru(EtCp)₂ dissociates at its bond to EtCp", "what_changes": "the surface", "about": "These values are gathered from the members' own records, and the series may have further members that aren't given here. A pair of members is compared in the methods that have both. The methods disagree on it if two put it in opposite orders, each by more than any stated margin, and it's otherwise too close to tell if one is within that margin. Signs are counted likewise. A percentage is null where the mean size is within the margin. Agreement between methods doesn't show that they're right.", "quantities": [{"quantity": "Ru 3d5/2 binding energy from the Fermi level, in eV", "methods_and_checks": ["Plane-wave PAW DFT in VASP 6.6.1, as the difference of total energies with and without a core hole, corrected on a surface for the hole's periodic images. Each functional takes the same structure, which r²SCAN+rVV10 in our DFT code relaxed, mostly from a learned potential's proposal. Each element's binding energies are tied to one measured line, so the functionals' agreement on their size shows little, and it's their changes between members that test them. The runs have a frozen core, and on our test molecules r²SCAN's 2p shifts of Al, Si, P and S were on average 6 to 7% larger than all-electron PySCF's, by up to 0.6 eV, and some metals' were off by as large a share or more. A small shift whose initial- and final-state parts nearly cancel can be off by a larger one. A member with unlike atoms of an element gives the sort that its note names. Unless the quantity names an element, that atom can be of another element from one member to the next, as the one that binds comes first. Outside metals each face has its own zero, its vacuum level, so a change of binding energy between faces includes that of their potentials, and spectra wouldn't show it as it stands. Members can differ in their site and coverage, and their own records have the known errors."], "members": [{"member": "Ir(111), with a quarter layer of O in fcc hollows (2×2)", "note": "3d5/2 of Ru in C7H9Ru, bonded to 5 C, and to O and 3 Ir of the surface; its sort is unchecked against measurements", "r²SCAN": 279.98, "RPBE": 279.94, "PBEsol": 279.92}, {"member": "Ru(0001), with a quarter layer of O in hcp hollows (2×2)", "note": "3d5/2 of Ru in C7H9Ru, bonded to 5 C, and to O and 4 Ru of the surface; its sort is unchecked against measurements", "r²SCAN": 279.97, "RPBE": 279.92, "PBEsol": 279.91}, {"member": "bare Ir(111)", "note": "3d5/2 of Ru in C7H9Ru, bonded to 5 C, and to 4 Ir of the surface; its sort is unchecked against measurements", "r²SCAN": 279.7, "RPBE": 279.67, "PBEsol": 279.65}, {"member": "bare Ru(0001)", "note": "3d5/2 of Ru in C7H9Ru, bonded to 5 C, and to 3 Ru of the surface; its sort is unchecked against measurements", "r²SCAN": 279.77, "RPBE": 279.75, "PBEsol": 279.75}], "agreement": {"margin": 0.1, "all methods": {"on_each_member's_sign": {"agree": 4, "disagree": 0}, "on_each_pair's_order": {"agree": 4, "disagree": 0, "too_close_to_tell": 2}}, "RPBE against r²SCAN": {"on_each_member's_sign": {"agree": 4, "disagree": 0}, "on_each_pair's_order": {"agree": 4, "disagree": 0, "too_close_to_tell": 2}, "mean_difference": -0.035, "mean_absolute_difference_as_percent_of_the_mean_size": 0.0, "mean_absolute_difference_in_changes_between_members_as_percent_of_their_mean_size": 9.6}, "PBEsol against r²SCAN": {"on_each_member's_sign": {"agree": 4, "disagree": 0}, "on_each_pair's_order": {"agree": 4, "disagree": 0, "too_close_to_tell": 2}, "mean_difference": -0.0475, "mean_absolute_difference_as_percent_of_the_mean_size": 0.0, "mean_absolute_difference_in_changes_between_members_as_percent_of_their_mean_size": 12.5}}}, {"quantity": "C 1s binding energy from the Fermi level, in eV", "methods_and_checks": ["Plane-wave PAW DFT in VASP 6.6.1, as the difference of total energies with and without a core hole, corrected on a surface for the hole's periodic images. Each functional takes the same structure, which r²SCAN+rVV10 in our DFT code relaxed, mostly from a learned potential's proposal. Each element's binding energies are tied to one measured line, so the functionals' agreement on their size shows little, and it's their changes between members that test them. The runs have a frozen core, and on our test molecules r²SCAN's 2p shifts of Al, Si, P and S were on average 6 to 7% larger than all-electron PySCF's, by up to 0.6 eV, and some metals' were off by as large a share or more. A small shift whose initial- and final-state parts nearly cancel can be off by a larger one. A member with unlike atoms of an element gives the sort that its note names. Unless the quantity names an element, that atom can be of another element from one member to the next, as the one that binds comes first. Outside metals each face has its own zero, its vacuum level, so a change of binding energy between faces includes that of their potentials, and spectra wouldn't show it as it stands. Members can differ in their site and coverage, and their own records have the known errors."], "members": [{"member": "Ir(111), with a quarter layer of O in fcc hollows (2×2)", "note": "1s of C in C7H9, bonded to H and 2 C, and to Ir of the surface; its sort is unchecked against measurements", "r²SCAN": 283.65, "RPBE": 283.71, "PBEsol": 283.82}, {"member": "Ru(0001), with a quarter layer of O in hcp hollows (2×2)", "note": "1s of C in C7H9, bonded to H and 2 C, and to Ru of the surface; the mean of 1 at 283.65 and 3 at 284.08 in r²SCAN; its sort is unchecked against measurements", "r²SCAN": 283.98, "RPBE": 284.01, "PBEsol": 284.1}, {"member": "bare Ir(111)", "note": "1s of C in C7H9, bonded to H and 2 C, and to Ir of the surface; the mean of 1 at 283.86 and 3 at 284.21 in r²SCAN; its sort is unchecked against measurements", "r²SCAN": 284.12, "RPBE": 284.16, "PBEsol": 284.25}, {"member": "bare Ru(0001)", "note": "1s of C in C7H9, bonded to H and 2 C, and to Ru of the surface; its sort is unchecked against measurements", "r²SCAN": 284.01, "RPBE": 284.03, "PBEsol": 284.12}], "agreement": {"margin": 0.1, "all methods": {"on_each_member's_sign": {"agree": 4, "disagree": 0}, "on_each_pair's_order": {"agree": 5, "disagree": 0, "too_close_to_tell": 1}}, "RPBE against r²SCAN": {"on_each_member's_sign": {"agree": 4, "disagree": 0}, "on_each_pair's_order": {"agree": 5, "disagree": 0, "too_close_to_tell": 1}, "mean_difference": 0.0375, "mean_absolute_difference_as_percent_of_the_mean_size": 0.0, "mean_absolute_difference_in_changes_between_members_as_percent_of_their_mean_size": 9.0}, "PBEsol against r²SCAN": {"on_each_member's_sign": {"agree": 4, "disagree": 0}, "on_each_pair's_order": {"agree": 5, "disagree": 0, "too_close_to_tell": 1}, "mean_difference": 0.133, "mean_absolute_difference_as_percent_of_the_mean_size": 0.0, "mean_absolute_difference_in_changes_between_members_as_percent_of_their_mean_size": 13.2}}}, {"quantity": "shift from the substrate's own line, of a surface atom that the species has changed, in eV", "methods_and_checks": ["Plane-wave PAW DFT in VASP 6.6.1, as the difference of total energies with and without a core hole, corrected on a surface for the hole's periodic images. Each functional takes the same structure, which r²SCAN+rVV10 in our DFT code relaxed, mostly from a learned potential's proposal. Each element's binding energies are tied to one measured line, so the functionals' agreement on their size shows little, and it's their changes between members that test them. The runs have a frozen core, and on our test molecules r²SCAN's 2p shifts of Al, Si, P and S were on average 6 to 7% larger than all-electron PySCF's, by up to 0.6 eV, and some metals' were off by as large a share or more. A small shift whose initial- and final-state parts nearly cancel can be off by a larger one. A member with unlike atoms of an element gives the sort that its note names. Unless the quantity names an element, that atom can be of another element from one member to the next, as the one that binds comes first. Outside metals each face has its own zero, its vacuum level, so a change of binding energy between faces includes that of their potentials, and spectra wouldn't show it as it stands. Members can differ in their site and coverage, and their own records have the known errors."], "members": [{"member": "Ir(111), with a quarter layer of O in fcc hollows (2×2)", "note": "4f7/2 of surface Ir bonded to O and 9 Ir, and to C of the species; its sort is unchecked against measurements", "r²SCAN": -0.04, "RPBE": -0.06, "PBEsol": -0.06}, {"member": "Ru(0001), with a quarter layer of O in hcp hollows (2×2)", "note": "3d5/2 of surface Ru bonded to O and 9 Ru, and to C of the species; its sort is unchecked against measurements", "r²SCAN": -0.09, "RPBE": -0.08, "PBEsol": -0.07}, {"member": "bare Ir(111)", "note": "4f7/2 of surface Ir bonded to 9 Ir, and to C of the species; its sort is unchecked against measurements", "r²SCAN": -0.32, "RPBE": -0.31, "PBEsol": -0.31}, {"member": "bare Ru(0001)", "note": "3d5/2 of surface Ru bonded to 9 Ru, and to C of the species; its sort is unchecked against measurements", "r²SCAN": -0.28, "RPBE": -0.26, "PBEsol": -0.25}], "agreement": {"margin": 0.1, "all methods": {"on_each_member's_sign": {"agree": 2, "disagree": 0, "too_close_to_tell": 2}, "on_each_pair's_order": {"agree": 4, "disagree": 0, "too_close_to_tell": 2}}, "RPBE against r²SCAN": {"on_each_member's_sign": {"agree": 2, "disagree": 0, "too_close_to_tell": 2}, "on_each_pair's_order": {"agree": 4, "disagree": 0, "too_close_to_tell": 2}, "mean_difference": 0.005, "mean_absolute_difference_as_percent_of_the_mean_size": 8.2, "mean_absolute_difference_in_changes_between_members_as_percent_of_their_mean_size": 11.7}, "PBEsol against r²SCAN": {"on_each_member's_sign": {"agree": 2, "disagree": 0, "too_close_to_tell": 2}, "on_each_pair's_order": {"agree": 4, "disagree": 0, "too_close_to_tell": 2}, "mean_difference": 0.01, "mean_absolute_difference_as_percent_of_the_mean_size": 11.0, "mean_absolute_difference_in_changes_between_members_as_percent_of_their_mean_size": 15.5}}}]}